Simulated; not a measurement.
{"material": "amorphous Ti₀.₈Ho₀.₂O₁.₉ on Si", "family": "amorphous insulators on silicon, germanium and other cubic channels", "design": {"channel": "Si", "host": "Ti", "guest": "Ho", "share": 0.2, "nitrogen": 0}, "what": "one periodic stack of amorphous Ti₀.₈Ho₀.₂O₁.₉ and Si(001), with two interfaces", "formula": "Ho8Ti32O92Si88", "method": "A stack is periodic, with two abrupt interfaces on Si(001), and has no native oxide, interlayer, hydrogen or fixed charge. The insulator has just enough extra anions to take the electrons of the faces' cut bonds. The insulator was melted and quenched between the faces by the learned potential PET-MAD, with every mass set to 25 u, under restraints that keep the channel whole, its back bonds free of anions, the anions apart and the film unpolarised. Then r²SCAN relaxed it for up to about eight steps at one k-point, with the channel's inner planes held, and lined up the two sides by the potentials at their atoms. The insulator's edges are medians over 6 cells of the glass alone, which PET-MAD quenched and r²SCAN relaxed. They are from PBE0 with 1/ε∞ of exact exchange, in one snapshot of PET-MAD's zero-point and 300 K vibrations. The channel's edges are HSE06's at r²SCAN's lattice, with the valence edge raised as spin–orbit coupling raises r²SCAN's. The code is our DFT code, but for the channel's lattice and spin–orbit shift and the glass's ε∞, which are VASP's.", "check_against_measurements": {"summary": "This method failed its check, against internal photoemission from one group on 12 channels and photoemission from seven groups on silicon. Between channels, a change in the insulator's conduction edge over the channel's valence edge was 0.68 eV off (root mean square), where 0.5 was allowed and predicting no change gives 0.70. A change of insulator was 0.69 eV off for electrons, against 0.64, and 0.87 for holes, against 0.92. Without silica, both were about twice as far off as predicting no change. Against internal photoemission, the conduction edges of insulators other than silica lay 0.5 eV too low on silicon, on average, and 0.5 eV too high on germanium. Barriers for holes were 0.7 eV too high on average, and Al₂O₃'s and HfO₂'s on silicon 0.9 to 2.3 eV too high. Nine of the alloy channels weren't compared, SiGe among them. The channel's gap, which the barrier for electrons subtracts, is unchecked, as are the density, the permittivity and the bonds.", "properties": {}}, "known_limit": "Where our DFT code holds a lanthanide's 4f shell in the core, it uses pslibrary's PAW files with an added f projector. That projector was set by agreement with VASP, so a repeat in VASP isn't wholly independent.", "caveats": ["The potential feels no long-range field, and it sets where the ions near the interface end up, and so the interface's dipole. Melting eight pairs again in r²SCAN moved their mean barriers by up to 0.7 eV, and the standard errors leave that out.", "A stack has a gap if r²SCAN gives it over 0.3 eV at its one k-point. The others are averaged in, and the mean is unsound if they are the majority.", "The learned potential treated Ho as Y. DFT has Ho with its 4f shell in the core, so the edges leave out any 4f levels.", "By our own rule, a cell is partly crystallised if its cations' strongest Bragg peak is over half a perfect crystal's. Glassy ones have 0.15 to 0.4 of it, and some lie between.", "The hybrid's gaps of these glasses can miss those of real films by about 2 eV either way. Silica's is 9.9 eV against a measured 8.9 (Afanas'ev and Stesmans, 2000)."], "against_photoemission": "This very pair wasn't compared. In the check's TiO₂ on Si, the barrier for holes is 1.13 eV above one group's measured value. This design may miss by another amount.", "this_stack": {"electron_barrier_ev": null, "hole_barrier_ev": null, "r2scan_gap_at_one_k_point_ev": 0.286}, "mean_of_all_stacks": {"electron_barrier_ev": null, "hole_barrier_ev": null, "percent_with_a_gap": 20.0}, "partly_crystallised": false, "strongest_bragg_peak_of_the_cations": 0.215, "mean_atom_of_the_channel_faces": {"bonds_to_insulator_anions": 2.0, "bonds_to_insulator_cations": 0.0, "bonds_along_the_face": 0.0, "share_with_under_four_bonds": 0.0}, "largest_force_left_ev_angstrom": 0.082, "quench_ps": 14.4, "structure_from_learned_potential": {"lattice_angstrom": [[10.88, 0.0, 0.0], [0.0, 10.88, 0.0], [0.0, 0.0, 31.854]], "sites_fractional": [["Si", 0.985, 0.9867, 0.4312], ["Si", 0.275, 0.2749, 0.4261], ["Si", 0.9607, 0.4696, 0.4306], ["Si", 0.2587, 0.7643, 0.4264], ["Si", 0.4715, 0.9708, 0.4293], ["Si", 0.7322, 0.2807, 0.4328], ["Si", 0.4851, 0.4886, 0.4181], ["Si", 0.7818, 0.777, 0.428], ["Si", 0.1148, 0.3717, 0.3873], ["Si", 0.3758, 0.123, 0.3858], ["Si", 0.1183, 0.8769, 0.3848], ["Si", 0.3683, 0.6309, 0.3816], ["Si", 0.6243, 0.3769, 0.3786], ["Si", 0.861, 0.1287, 0.3918], ["Si", 0.6258, 0.8749, 0.3872], ["Si", 0.8764, 0.624, 0.3859], ["Si", 0.9936, 0.2433, 0.3443], ["Si", 0.2475, 0.0002, 0.3425], ["Si", 0.0002, 0.748, 0.3419], ["Si", 0.2431, 0.4965, 0.3424], ["Si", 0.4978, 0.2455, 0.3407], ["Si", 0.7483, 0.0031, 0.344], ["Si", 0.5031, 0.7511, 0.3417], ["Si", 0.7522, 0.5053, 0.3405], ["Si", 0.125, 0.125, 0.2988], ["Si", 0.375, 0.375, 0.2988], ["Si", 0.125, 0.625, 0.2988], ["Si", 0.375, 0.875, 0.2988], ["Si", 0.625, 0.125, 0.2988], ["Si", 0.875, 0.375, 0.2988], ["Si", 0.625, 0.625, 0.2988], ["Si", 0.875, 0.875, 0.2988], ["Si", 0.0, 0.0, 0.2562], ["Si", 0.25, 0.25, 0.2562], ["Si", 0.0, 0.5, 0.2562], ["Si", 0.25, 0.75, 0.2562], ["Si", 0.5, 0.0, 0.2562], ["Si", 0.75, 0.25, 0.2562], ["Si", 0.5, 0.5, 0.2562], ["Si", 0.75, 0.75, 0.2562], ["Si", 0.125, 0.375, 0.2135], ["Si", 0.375, 0.125, 0.2135], ["Si", 0.125, 0.875, 0.2135], ["Si", 0.375, 0.625, 0.2135], ["Si", 0.625, 0.375, 0.2135], ["Si", 0.875, 0.125, 0.2135], ["Si", 0.625, 0.875, 0.2135], ["Si", 0.875, 0.625, 0.2135], ["Si", 0.0, 0.25, 0.1708], ["Si", 0.25, 0.0, 0.1708], ["Si", 0.0, 0.75, 0.1708], ["Si", 0.25, 0.5, 0.1708], ["Si", 0.5, 0.25, 0.1708], ["Si", 0.75, 0.0, 0.1708], ["Si", 0.5, 0.75, 0.1708], ["Si", 0.75, 0.5, 0.1708], ["Si", 0.125, 0.125, 0.1281], ["Si", 0.375, 0.375, 0.1281], ["Si", 0.125, 0.625, 0.1281], ["Si", 0.375, 0.875, 0.1281], ["Si", 0.625, 0.125, 0.1281], ["Si", 0.875, 0.375, 0.1281], ["Si", 0.625, 0.625, 0.1281], ["Si", 0.875, 0.875, 0.1281], ["Si", 0.9988, 0.9979, 0.0859], ["Si", 0.251, 0.2517, 0.0842], ["Si", 0.9998, 0.4984, 0.0846], ["Si", 0.2516, 0.7518, 0.085], ["Si", 0.502, 0.9941, 0.0852], ["Si", 0.7484, 0.254, 0.0856], ["Si", 0.4989, 0.4981, 0.0841], ["Si", 0.7507, 0.7527, 0.0851], ["Si", 0.1234, 0.3749, 0.0401], ["Si", 0.376, 0.1182, 0.0437], ["Si", 0.1257, 0.877, 0.0425], ["Si", 0.3793, 0.6307, 0.0417], ["Si", 0.6235, 0.3721, 0.0401], ["Si", 0.8724, 0.125, 0.0454], ["Si", 0.6283, 0.8741, 0.0404], ["Si", 0.8738, 0.626, 0.0428], ["Si", 0.014, 0.2209, 0.0012], ["Si", 0.2296, 0.0216, 0.9998], ["Si", 0.018, 0.734, 0.0014], ["Si", 0.2307, 0.5279, 0.0015], ["Si", 0.5187, 0.2168, 0.0005], ["Si", 0.7359, 0.0236, 0.9999], ["Si", 0.5261, 0.7295, 0.9965], ["Si", 0.7327, 0.5199, 0.9996], ["O", 0.1951, 0.832, 0.632], ["O", 0.4756, 0.7509, 0.7858], ["O", 0.6338, 0.9381, 0.6383], ["O", 0.2847, 0.4894, 0.9552], ["Ti", 0.2566, 0.9248, 0.9001], ["O", 0.7577, 0.8127, 0.5649], ["O", 0.8963, 0.9308, 0.6308], ["O", 0.8579, 0.4076, 0.7012], ["O", 0.3635, 0.1232, 0.6448], ["O", 0.9079, 0.0527, 0.7992], ["O", 0.1379, 0.0845, 0.7991], ["Ti", 0.5119, 0.8209, 0.6457], ["Ti", 0.8641, 0.8702, 0.9168], ["O", 0.3918, 0.9513, 0.8683], ["Ti", 0.4804, 0.9238, 0.5288], ["O", 0.0428, 0.7877, 0.6981], ["Ho", 0.4566, 0.3206, 0.5024], ["Ti", 0.3789, 0.0767, 0.7009], ["O", 0.1788, 0.9855, 0.7115], ["Ti", 0.0154, 0.086, 0.8456], ["O", 0.3676, 0.2065, 0.5509], ["Ti", 0.9412, 0.6964, 0.8204], ["O", 0.8176, 0.5612, 0.8196], ["O", 0.3996, 0.9671, 0.7544], ["Ti", 0.5351, 0.601, 0.8034], ["O", 0.6274, 0.1218, 0.9848], ["O", 0.7852, 0.3399, 0.8783], ["O", 0.0206, 0.5181, 0.4723], ["O", 0.3759, 0.5052, 0.5276], ["O", 0.4816, 0.4144, 0.8915], ["O", 0.5426, 0.0951, 0.7052], ["O", 0.2631, 0.3537, 0.876], ["O", 0.0607, 0.0417, 0.4699], ["O", 0.6076, 0.4821, 0.677], ["O", 0.2164, 0.6967, 0.4678], ["O", 0.0817, 0.185, 0.572], ["O", 0.5357, 0.3254, 0.6057], ["Ti", 0.8885, 0.3693, 0.9221], ["Ti", 0.2245, 0.8534, 0.5786], ["O", 0.6583, 0.5857, 0.7553], ["O", 0.2732, 0.7373, 0.7316], ["Ti", 0.6323, 0.6367, 0.7005], ["O", 0.3182, 0.9557, 0.5393], ["O", 0.6087, 0.8394, 0.7138], ["Ho", 0.1863, 0.6044, 0.7787], ["O", 0.626, 0.6183, 0.9866], ["O", 0.0264, 0.4485, 0.9059], ["O", 0.5691, 0.6464, 0.8535], ["O", 0.3843, 0.3836, 0.4356], ["Ti", 0.4219, 0.3788, 0.836], ["Ti", 0.3834, 0.2436, 0.6064], ["O", 0.9839, 0.5712, 0.7625], ["O", 0.9773, 0.1939, 0.6422], ["O", 0.2399, 0.6911, 0.5594], ["O", 0.5829, 0.4209, 0.8165], ["O", 0.419, 0.2262, 0.8203], ["Ti", 0.3635, 0.3702, 0.9247], ["Ti", 0.7742, 0.9599, 0.8216], ["Ho", 0.0184, 0.9371, 0.7554], ["Ti", 0.6096, 0.6391, 0.5], ["Ho", 0.0931, 0.6457, 0.9095], ["Ti", 0.1695, 0.2153, 0.7646], ["O", 0.122, 0.6271, 0.986], ["O", 0.4775, 0.786, 0.9539], ["O", 0.0859, 0.4348, 0.5592], ["Ho", 0.5415, 0.8098, 0.8904], ["O", 0.6469, 0.6919, 0.6344], ["O", 0.7907, 0.1371, 0.7024], ["O", 0.6297, 0.9576, 0.8511], ["O", 0.8824, 0.879, 0.4435], ["O", 0.7272, 0.7162, 0.4713], ["Ho", 0.4799, 0.0376, 0.8123], ["O", 0.2433, 0.763, 0.8981], ["O", 0.952, 0.7439, 0.8745], ["O", 0.3621, 0.8704, 0.4362], ["O", 0.8035, 0.468, 0.9583], ["O", 0.1213, 0.0048, 0.8801], ["Ho", 0.1812, 0.1016, 0.5205], ["Ti", 0.7303, 0.9604, 0.591], ["Ti", 0.9786, 0.0647, 0.6006], ["O", 0.8172, 0.642, 0.6971], ["O", 0.4909, 0.7491, 0.5162], ["O", 0.8468, 0.3761, 0.4429], ["Ti", 0.8819, 0.5182, 0.6538], ["O", 0.768, 0.4854, 0.612], ["Ti", 0.1132, 0.3897, 0.851], ["O", 0.5481, 0.5232, 0.4641], ["O", 0.2551, 0.3417, 0.6174], ["O", 0.2785, 0.9718, 0.9556], ["O", 0.5083, 0.0019, 0.478], ["Ti", 0.4053, 0.6381, 0.5632], ["O", 0.8174, 0.9747, 0.9613], ["O", 0.9792, 0.7773, 0.9542], ["O", 0.7302, 0.7941, 0.9122], ["O", 0.8368, 0.0847, 0.574], ["O", 0.1634, 0.3662, 0.7945], ["O", 0.8289, 0.8121, 0.8027], ["O", 0.8756, 0.991, 0.8724], ["O", 0.669, 0.025, 0.7759], ["Ti", 0.6822, 0.0077, 0.7195], ["O", 0.3049, 0.2004, 0.7326], ["Ti", 0.4393, 0.8135, 0.7354], ["O", 0.5929, 0.0015, 0.5586], ["Ti", 0.8366, 0.5121, 0.7516], ["O", 0.0343, 0.2079, 0.7312], ["O", 0.444, 0.5592, 0.6095], ["Ti", 0.2097, 0.841, 0.6892], ["O", 0.0743, 0.7742, 0.7944], ["O", 0.0218, 0.448, 0.6425], ["O", 0.8422, 0.9067, 0.7149], ["O", 0.4359, 0.2632, 0.9607], ["O", 0.1006, 0.5614, 0.8413], ["Ho", 0.1714, 0.5516, 0.5122], ["Ti", 0.5884, 0.4738, 0.6215], ["O", 0.9436, 0.2506, 0.9575], ["Ti", 0.7571, 0.6676, 0.5924], ["O", 0.6329, 0.2643, 0.4702], ["Ti", 0.7487, 0.4117, 0.828], ["O", 0.3858, 0.8981, 0.6779], ["O", 0.6396, 0.58, 0.5526], ["O", 0.8135, 0.3612, 0.7794], ["O", 0.0158, 0.2507, 0.8564], ["O", 0.266, 0.2382, 0.4756], ["O", 0.3735, 0.5221, 0.8046], ["O", 0.1261, 0.1272, 0.9898], ["Ti", 0.9123, 0.2389, 0.6937], ["O", 0.8985, 0.6779, 0.6247], ["Ti", 0.8975, 0.8071, 0.6735], ["O", 0.4737, 0.6858, 0.6877], ["Ti", 0.0943, 0.3396, 0.6021], ["O", 0.0912, 0.95, 0.5678], ["O", 0.4321, 0.8089, 0.5939]]}, "structure_after_r2scan": {"lattice_angstrom": [[10.88, 0.0, 0.0], [0.0, 10.88, 0.0], [0.0, 0.0, 31.854]], "sites_fractional": [["Si", 0.9891, 0.9904, 0.4308], ["Si", 0.276, 0.2733, 0.4259], ["Si", 0.9612, 0.471, 0.4302], ["Si", 0.2632, 0.7699, 0.4247], ["Si", 0.476, 0.9737, 0.4268], ["Si", 0.7332, 0.2832, 0.4316], ["Si", 0.484, 0.4892, 0.4169], ["Si", 0.7849, 0.7832, 0.4256], ["Si", 0.1149, 0.3718, 0.3879], ["Si", 0.3775, 0.1255, 0.385], ["Si", 0.1207, 0.8812, 0.3846], ["Si", 0.3687, 0.6328, 0.3811], ["Si", 0.6246, 0.3788, 0.3781], ["Si", 0.863, 0.1318, 0.3926], ["Si", 0.6284, 0.8781, 0.3854], ["Si", 0.8779, 0.6258, 0.3858], ["Si", 0.994, 0.2442, 0.3442], ["Si", 0.2494, 0.0013, 0.3418], ["Si", 0.0023, 0.75, 0.3418], ["Si", 0.2436, 0.4964, 0.3424], ["Si", 0.4992, 0.2472, 0.34], ["Si", 0.7522, 0.0063, 0.3434], ["Si", 0.5042, 0.7519, 0.3411], ["Si", 0.7536, 0.5071, 0.3402], ["Si", 0.125, 0.125, 0.2988], ["Si", 0.375, 0.375, 0.2988], ["Si", 0.125, 0.625, 0.2988], ["Si", 0.375, 0.875, 0.2988], ["Si", 0.625, 0.125, 0.2988], ["Si", 0.875, 0.375, 0.2988], ["Si", 0.625, 0.625, 0.2988], ["Si", 0.875, 0.875, 0.2988], ["Si", 0.0, 0.0, 0.2562], ["Si", 0.25, 0.25, 0.2562], ["Si", 0.0, 0.5, 0.2562], ["Si", 0.25, 0.75, 0.2562], ["Si", 0.5, 0.0, 0.2562], ["Si", 0.75, 0.25, 0.2562], ["Si", 0.5, 0.5, 0.2562], ["Si", 0.75, 0.75, 0.2562], ["Si", 0.125, 0.375, 0.2135], ["Si", 0.375, 0.125, 0.2135], ["Si", 0.125, 0.875, 0.2135], ["Si", 0.375, 0.625, 0.2135], ["Si", 0.625, 0.375, 0.2135], ["Si", 0.875, 0.125, 0.2135], ["Si", 0.625, 0.875, 0.2135], ["Si", 0.875, 0.625, 0.2135], ["Si", 0.0, 0.25, 0.1708], ["Si", 0.25, 0.0, 0.1708], ["Si", 0.0, 0.75, 0.1708], ["Si", 0.25, 0.5, 0.1708], ["Si", 0.5, 0.25, 0.1708], ["Si", 0.75, 0.0, 0.1708], ["Si", 0.5, 0.75, 0.1708], ["Si", 0.75, 0.5, 0.1708], ["Si", 0.125, 0.125, 0.1281], ["Si", 0.375, 0.375, 0.1281], ["Si", 0.125, 0.625, 0.1281], ["Si", 0.375, 0.875, 0.1281], ["Si", 0.625, 0.125, 0.1281], ["Si", 0.875, 0.375, 0.1281], ["Si", 0.625, 0.625, 0.1281], ["Si", 0.875, 0.875, 0.1281], ["Si", 0.0001, 0.9966, 0.086], ["Si", 0.252, 0.2502, 0.0845], ["Si", 0.0005, 0.498, 0.0848], ["Si", 0.2524, 0.7507, 0.0849], ["Si", 0.5026, 0.9937, 0.0852], ["Si", 0.7493, 0.2529, 0.0855], ["Si", 0.4997, 0.4976, 0.0839], ["Si", 0.7508, 0.7525, 0.0853], ["Si", 0.1243, 0.3734, 0.0404], ["Si", 0.3761, 0.1172, 0.0435], ["Si", 0.1273, 0.8763, 0.042], ["Si", 0.3799, 0.6302, 0.0411], ["Si", 0.6251, 0.3719, 0.0398], ["Si", 0.8734, 0.123, 0.0454], ["Si", 0.6288, 0.8736, 0.0402], ["Si", 0.8743, 0.6258, 0.0431], ["Si", 0.0164, 0.2191, 0.0023], ["Si", 0.2305, 0.0209, 0.9994], ["Si", 0.0191, 0.7321, 0.0021], ["Si", 0.2311, 0.5255, 0.0018], ["Si", 0.5204, 0.2157, 0.0011], ["Si", 0.7366, 0.0229, 1.0], ["Si", 0.5271, 0.7294, 0.9968], ["Si", 0.7335, 0.5214, 0.0001], ["O", 0.1922, 0.8061, 0.6323], ["O", 0.4707, 0.7375, 0.7861], ["O", 0.6385, 0.9312, 0.6407], ["O", 0.2827, 0.4873, 0.9545], ["Ti", 0.2611, 0.9161, 0.9001], ["O", 0.758, 0.8051, 0.5676], ["O", 0.9058, 0.9159, 0.6304], ["O", 0.8622, 0.3986, 0.7017], ["O", 0.3476, 0.1034, 0.6448], ["O", 0.91, 0.0444, 0.7979], ["O", 0.1377, 0.0724, 0.7977], ["Ti", 0.513, 0.8114, 0.6475], ["Ti", 0.8673, 0.8683, 0.9178], ["O", 0.3974, 0.9384, 0.8678], ["Ti", 0.4862, 0.9208, 0.524], ["O", 0.0395, 0.7751, 0.6994], ["Ho", 0.4575, 0.3152, 0.5002], ["Ti", 0.3691, 0.063, 0.7013], ["O", 0.1767, 0.9715, 0.7112], ["Ti", 0.0179, 0.0752, 0.8451], ["O", 0.3753, 0.2045, 0.5518], ["Ti", 0.9525, 0.6885, 0.8218], ["O", 0.8278, 0.555, 0.8217], ["O", 0.3963, 0.956, 0.7556], ["Ti", 0.5379, 0.5922, 0.8049], ["O", 0.6287, 0.1214, 0.9844], ["O", 0.7919, 0.3318, 0.8789], ["O", 0.0214, 0.5194, 0.4724], ["O", 0.3826, 0.5032, 0.5253], ["O", 0.4825, 0.4104, 0.8919], ["O", 0.5345, 0.081, 0.7045], ["O", 0.266, 0.3439, 0.8759], ["O", 0.0655, 0.0392, 0.471], ["O", 0.6014, 0.4784, 0.6857], ["O", 0.2188, 0.7046, 0.4666], ["O", 0.0779, 0.1835, 0.5703], ["O", 0.5315, 0.3002, 0.6203], ["Ti", 0.8891, 0.3691, 0.9239], ["Ti", 0.2386, 0.8449, 0.5808], ["O", 0.6663, 0.5847, 0.7589], ["O", 0.2719, 0.7227, 0.7313], ["Ti", 0.6366, 0.6371, 0.7043], ["O", 0.3271, 0.9487, 0.538], ["O", 0.6071, 0.8278, 0.7146], ["Ho", 0.19, 0.5902, 0.7795], ["O", 0.6265, 0.6182, 0.9861], ["O", 0.0289, 0.4424, 0.9054], ["O", 0.5734, 0.6406, 0.8543], ["O", 0.3827, 0.3854, 0.4361], ["Ti", 0.4293, 0.3686, 0.8369], ["Ti", 0.3813, 0.2281, 0.6084], ["O", 0.9906, 0.5593, 0.7617], ["O", 0.9814, 0.1681, 0.6453], ["O", 0.244, 0.6881, 0.5571], ["O", 0.589, 0.4154, 0.8176], ["O", 0.4301, 0.2142, 0.8222], ["Ti", 0.3632, 0.3668, 0.9253], ["Ti", 0.779, 0.9493, 0.8199], ["Ho", 0.0184, 0.922, 0.7557], ["Ti", 0.6205, 0.6368, 0.4977], ["Ho", 0.0942, 0.6397, 0.9113], ["Ti", 0.1653, 0.2078, 0.7655], ["O", 0.1211, 0.6236, 0.9859], ["O", 0.4814, 0.7858, 0.9533], ["O", 0.1128, 0.436, 0.5565], ["Ho", 0.5481, 0.8039, 0.891], ["O", 0.6458, 0.6849, 0.6355], ["O", 0.7846, 0.132, 0.7025], ["O", 0.6347, 0.9456, 0.8496], ["O", 0.8865, 0.8821, 0.4425], ["O", 0.7263, 0.7277, 0.4695], ["Ho", 0.483, 0.0252, 0.8126], ["O", 0.244, 0.7552, 0.8994], ["O", 0.9601, 0.7409, 0.8747], ["O", 0.3693, 0.8722, 0.4372], ["O", 0.8057, 0.474, 0.9578], ["O", 0.1249, 0.9925, 0.8784], ["Ho", 0.1867, 0.095, 0.5206], ["Ti", 0.7286, 0.9538, 0.5918], ["Ti", 0.9838, 0.054, 0.6012], ["O", 0.8167, 0.6317, 0.6976], ["O", 0.5, 0.7419, 0.5206], ["O", 0.8459, 0.3798, 0.4431], ["Ti", 0.8772, 0.5049, 0.6529], ["O", 0.7525, 0.4683, 0.6161], ["Ti", 0.1155, 0.3814, 0.852], ["O", 0.5511, 0.526, 0.462], ["O", 0.2586, 0.3329, 0.6198], ["O", 0.2797, 0.972, 0.9545], ["O", 0.5184, 0.0057, 0.4756], ["Ti", 0.4075, 0.6311, 0.5617], ["O", 0.8162, 0.9747, 0.9602], ["O", 0.9814, 0.774, 0.9542], ["O", 0.7363, 0.7874, 0.912], ["O", 0.8389, 0.0739, 0.5758], ["O", 0.1642, 0.3605, 0.7948], ["O", 0.8424, 0.805, 0.8007], ["O", 0.8778, 0.9837, 0.8709], ["O", 0.6696, 0.0122, 0.7743], ["Ti", 0.6792, 0.0002, 0.7177], ["O", 0.2985, 0.1897, 0.7329], ["Ti", 0.4336, 0.8023, 0.736], ["O", 0.5923, 0.9897, 0.559], ["Ti", 0.8419, 0.5037, 0.7521], ["O", 0.0299, 0.1998, 0.7322], ["O", 0.4619, 0.5446, 0.6054], ["Ti", 0.2065, 0.8254, 0.6889], ["O", 0.0835, 0.7635, 0.7939], ["O", 0.008, 0.4245, 0.6368], ["O", 0.842, 0.899, 0.7135], ["O", 0.4359, 0.2603, 0.9608], ["O", 0.1034, 0.556, 0.8416], ["Ho", 0.1805, 0.5544, 0.5067], ["Ti", 0.5828, 0.4526, 0.631], ["O", 0.9429, 0.2508, 0.9587], ["Ti", 0.7514, 0.6566, 0.5919], ["O", 0.6326, 0.2658, 0.4691], ["Ti", 0.7557, 0.4076, 0.8297], ["O", 0.3815, 0.886, 0.6793], ["O", 0.6768, 0.5717, 0.5456], ["O", 0.8174, 0.3552, 0.7806], ["O", 0.0226, 0.2398, 0.8558], ["O", 0.2728, 0.2316, 0.4757], ["O", 0.3771, 0.5104, 0.8059], ["O", 0.1269, 0.1261, 0.9882], ["Ti", 0.912, 0.2277, 0.6936], ["O", 0.8948, 0.6606, 0.6241], ["Ti", 0.8969, 0.7973, 0.6729], ["O", 0.4739, 0.6787, 0.6879], ["Ti", 0.1038, 0.3359, 0.5975], ["O", 0.1083, 0.9509, 0.5712], ["O", 0.423, 0.7984, 0.5984]]}, "definitions": "The barrier for holes is the channel's valence edge less the insulator's, and that for electrons is the insulator's conduction edge less the channel's. By our own rule, the glass's valence edge passes over one filled level for every 20 anions, which in oxides usually puts it 0.2 to 0.7 eV under the highest, and with nitrogen can put it further. Its conduction edge passes over up to as many empty levels that are spread over fewer than ten atoms.", "notes_on_the_results": {"why_null": "Most of this design's stacks have no gap, so charge can cross their interfaces and pin the line-up. The mean barriers are left null, as are those of each stack with no gap."}, "run_times": ["r²SCAN and HSE06 on the channel's crystal in our DFT code (8 atoms): 26 s on 16 vCPUs (Intel Xeon).", "melt, quench and vibrations of the glass with PET-MAD, 6 runs (116 atoms): 2,146 to 2,711 s each on 4 vCPUs (AMD EPYC).", "r²SCAN relaxation of the glass in our DFT code, 6 runs (116 atoms): 405 to 907 s each on 16 vCPUs (AMD EPYC, Intel Xeon).", "levels of the glass in our DFT code, once with HSE06 and twice with dielectric-dependent PBE0, 6 runs (116 atoms): 540 to 1,099 s each on 16 vCPUs (AMD EPYC, Intel Xeon).", "melt and quench of the insulator on the channel with PET-MAD, 10 runs (220 atoms): 567 to 1,197 s each on 16 vCPUs (AMD EPYC, Intel Xeon).", "r²SCAN relaxation of the stack in our DFT code, 10 runs (220 atoms): 163 to 429 s each on 16 vCPUs (AMD EPYC, Intel Xeon)."]}